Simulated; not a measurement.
{"formula": "YbHfIr2", "space_group": "P4/mmm", "property": "Mössbauer parameters", "of": {"nucleus": "193Ir"}, "method": {"name": "r²SCAN", "program": "dft", "known_error": "These runs use the DFT code's usual PAW data, as the ground state did."}, "notes": ["The hyperfine field rests on the calculated magnetic order, leaves out its orbital and dipolar parts, which can be as large, and isn't given as a value. It has hardly been tested at this nucleus, and may be several times off.", "Spin–orbit coupling is left out, which can move the gradients at and beside Yb, Hf and Ir. In our tests it moved some heavy elements' by next to nothing, and Bi's in Bi₂Se₃ by over half.", "The gradients are those of the magnetic state, whose order, uneven filling of the orbitals or slight distortion can give a site a gradient or an asymmetry that the structure's symmetry forbids.", "The remaining notes are on the crystal's structure and ground state.", "r²SCAN binds trivalent Yb too weakly, by about 0.6 eV for each Yb atom beyond its usual error, and divalent YbCl₂ by 0.4, in our tests against measurement. It also puts Yb's filled 4f levels too high, which narrows the gap of a compound of divalent Yb or closes it.", "r²SCAN can give a metal moments that are too large, or that the real one lacks, and can choose the wrong order."], "caution": "The crystal's structure or ground state is in some doubt; see the notes after the results.", "values": {"sites": {"Ir": {"isomer_shift_mm_per_s": 1.19, "quadrupole_splitting_mm_per_s": 0.81, "Vzz_1e21_V_per_m2": 5.23, "asymmetry": 0, "Vzz_axis": "along c", "contact_hyperfine_field_T": null}}}, "structure": {"cell": {"a": 3.21, "c": 7.113}, "sites": [["Yb", "1a", 0, 0, 0], ["Hf", "1b", 0, 0, 0.5], ["Ir", "2h", 0.5, 0.5, 0.2774]], "relaxed_in": "r²SCAN", "starting_structure": "a guess, made by putting other elements into another crystal's structure, and relaxing or resizing it with learned potentials"}, "ground_state": {"method": "r²SCAN", "program": "dft", "energy_above_hull_meV_per_atom": 0, "magnetic_order": "ferromagnetic", "kind_of_order_is_decided_in_this_method": false}, "notes_on_the_results": {"notes": ["The parameters are for atoms at rest. Velocities are for the γ ray of 73 keV. The splitting has the sign of eQVzz, for the ground level's tabulated quadrupole moment Q of +751 mb (Stone, IAEA, INDC(NDS)-0833, 2021).", "At Ir the calculation gives a contact hyperfine field of −0.6 T, counted as positive along the crystal's net spin moment.", "The isomer shift is against Ir metal, from the density at the nucleus by a straight line that is fitted to the measured shifts of 7 sites. So few sites make the known error itself unsure, and five of them are complex ions, which we calculated in salts of our own choice.", "The remaining notes are on the crystal's structure and ground state.", "The magnetic order is undecided, since the lowest states are too close to rank with confidence.", "Spin–orbit coupling takes the ground state's density of states at the Fermi level from 1.09 to 1.39 per eV per atom. So large a change may come from a sharp peak, and is then unreliable."]}, "run_times": {"this_property": ["r²SCAN single point with electric field gradients (4 atoms, 13,750 k-points, spin-polarised): 2.1 min on 16 vCPUs (Intel Xeon).", "r²SCAN single point with electric field gradients on a coarser k-mesh as a check (4 atoms, 5,184 k-points, spin-polarised): 90 s on 4 vCPUs (Intel Xeon).", "Together these used 39 vCPU-minutes."]}}